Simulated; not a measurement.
{"formula": "SiO2", "space_group": "Cmce", "property": "band gap", "method": {"name": "HSE06, without phonons or spin–orbit coupling, but for the values that name the coupling", "program": "dft"}, "caution": "The crystal's structure or ground state is in some doubt; see the notes after the results.", "structure": {"cell": {"a": 9.068, "b": 10.15, "c": 8.954}, "sites": [["Si", "16g", 0.1699, 0.1353, 0.0921], ["O", "8c", 0.25, 0.25, 0], ["O", "8d", 0.1784, 0, 0], ["O", "8e", 0.25, 0.1147, 0.25], ["O", "8f", 0, 0.1756, 0.1199]], "relaxed_in": "r²SCAN", "starting_structure": "a calculated one from the Open Quantum Materials Database"}, "values": {"band_gap_eV": 7.18, "gap_type": "direct", "valence_top_at": "Γ", "conduction_bottom_at": "Γ", "least_direct_gap_eV": 7.18, "band_gap_with_spin_orbit_eV": 7.18}, "measured": ["Measured on SiO2 (amorphous, fused silica): band gap 9.0 eV (298 K).", "Measured on SiO2 (phase not stated): band gap 8.8 eV (approximate value).", "Measured on SiO2 (P42/mnm): optical gap 8.75 eV (single crystal, 290 K, optical absorption threshold)."], "ground_state": {"method": "r²SCAN", "program": "dft", "energy_above_hull_meV_per_atom": 20, "band_gap_eV": 6.12, "magnetic_order": "none"}, "notes_on_the_results": {"notes": ["Spin–orbit coupling doesn't change the gap in r²SCAN on this structure, and so is taken not to change HSE06's.", "The remaining notes are on the crystal's structure and ground state.", "The crystal lies 20 meV per atom above another structure of this formula, a measured one (COD 9005017) in space group P3_221."], "on_the_method": {"known_error": "In our tests on 19 crystals other than halides to which it gave over 6 eV, HSE06 missed the measured gap, mostly an edge of absorption, by 0.65 eV on average, and was usually too narrow."}}, "run_times": {"this_property": ["HSE06 single point with band energies (24 atoms, 3×3×3 k-mesh, bands at 6 k-points): 45 s on 16 vCPUs (Intel Xeon).", "r²SCAN+SOC single point with band energies (24 atoms, 32 k-points, with a search for the band edges over many further k-points): 15 s on 16 vCPUs (Intel Xeon).", "Together these used 16 vCPU-minutes.", "Of these, the runs added for a study of the band edges with spin–orbit coupling (methods run: r²SCAN+SOC) used 4.0 vCPU-minutes.", "A calculation may also rest on runs that weren't added for it."]}}